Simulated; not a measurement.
{"formula": "BaLa2Au6", "space_group": "P6/mmm", "property": "relaxed structure and formation energy", "method": {"name": "r²SCAN", "program": "dft", "known_error": "On alloys and other crystals with few anions or none in our tests, it missed measured formation enthalpies by 0.05 eV per atom and volumes by 1.5% on average. Its competing phases and elements may have used any of our builds. Put on one zero, their energies agreed within 0.13 meV per atom in nine of ten, but about one magnetic run in fifty ended in another state."}, "notes": ["A learned potential took the relaxation's first steps, and DFT finished it. No distortion of lower symmetry was looked for, except any that an order of spins or orbitals brings, so the crystal may be unstable against one.", "The values with spin–orbit coupling rest on a further run, with no atom moved. All the others leave it out.", "The hull is built from a list of measured and predicted phases of these elements, in the same method. Most of those were relaxed by a learned potential and then loosely by DFT, which in a few left the potential's cell as it was.", "In our tests the cohesive energies of 22 transition metals missed by 0.4 eV per atom on average, and a compound carries its elements' errors in proportion.", "The states at the Fermi level are averaged over about 0.1 eV.", "The formation energy is relative to bcc Ba, double hcp La and fcc Au.", "Our list of phases has no other structure of this formula, so none was compared."], "structure": {"cell": {"a": 8.306, "c": 3.826}, "sites": [["Ba", "1a", 0, 0, 0], ["La", "2c", "1/3", "2/3", 0], ["Au", "6k", 0.3361, 0, 0.5]], "relaxed_in": "r²SCAN", "before_relaxation": {"source": "a calculated one from the Alexandria database", "space_group": "P6/mmm", "cell": {"a": 8.412, "c": 3.793}, "sites": [["Ba", "1a", 0, 0, 0], ["La", "2c", "1/3", "2/3", 0], ["Au", "6k", 0.3365, 0, 0.5]]}}, "values": {"formation_energy_eV_per_atom": -0.829, "energy_above_hull_meV_per_atom": 36, "cohesive_energy_eV_per_atom": 4.21, "band_gap_eV": 0.0, "states_at_fermi_level_per_eV_per_atom": 0.59, "unenhanced_sommerfeld_coefficient_mJ_per_K2_per_mol_of_atoms": 1.4, "density_g_per_cm3": 11.6, "volume_Å3_per_atom": 25.4, "magnetic_order": "none", "formation_energy_with_spin_orbit_eV_per_atom": -0.833, "band_gap_with_spin_orbit_eV": 0.0, "states_at_fermi_level_with_spin_orbit_per_eV_per_atom": 0.59, "dimensions_of_bonding": 3, "is_polar": false, "nearest_neighbours_Å": {"Au–Au": 2.72, "La–Au": 3.36, "Ba–Au": 3.38}, "neighbours": {"Ba": "12 Au at 3.38 Å and 2 Ba at 3.83 Å", "La": "12 Au at 3.36 Å and 2 La at 3.83 Å", "Au": "3 Au (1 at 2.72 and 2 at 2.79 Å), 4 La at 3.36 Å and 2 Ba at 3.38 Å"}, "lowest_mixture_of_other_formulas": [{"formula": "BaLaAu4", "space_group": "P6/mmm", "share_of_atoms": 0.667, "formation_energy_eV_per_atom": -0.856, "structure_is_by_analogy": true}, {"formula": "LaAu2", "space_group": "Imma", "share_of_atoms": 0.333, "formation_energy_eV_per_atom": -0.883, "structure_is_from": "the Materials Project"}], "energy_above_that_mixture_meV_per_atom": 36}, "notes_on_the_results": {"notes": ["No lower state came from starting with parallel or opposed spins."]}, "run_times": {"relaxation_and_ground_state": ["The learned potential PET-MAD, first guess at the structure, which DFT may not use (9 atoms): 18 s on 4 vCPUs (AMD EPYC).", "r²SCAN single point, 9 runs (9 atoms): from 12 s (225 k-points, light settings) to 29 s (225 k-points, spin-polarised, light settings) on 4 vCPUs (Intel Xeon), summing to 3.0 min.", "r²SCAN single point, 3 runs (18 atoms, spin-polarised, light settings): from 13 s (5×5×5 k-mesh) to 20 s (162 k-points) on 16 vCPUs, summing to 46 s.", "r²SCAN relaxation, 2 runs (9 atoms, 4 steps): 6 s (250 k-points) and 12 s (468 k-points) on 16 vCPUs.", "r²SCAN single point with band energies (9 atoms, 250 k-points, bands at 108 k-points): 6 s on 16 vCPUs (AMD EPYC).", "r²SCAN single point with density of states (9 atoms, 128 k-points, 1,024-point k-mesh for the density of states): 28 s on 4 vCPUs (Intel Xeon).", "r²SCAN+SOC single point with density of states (9 atoms, 128 k-points, 1,024-point k-mesh for the density of states): 34 s on 16 vCPUs (Intel Xeon).", "Together these used 43 vCPU-minutes."]}}